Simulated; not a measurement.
{"formula": "Mn3SnN", "space_group": "Pm-3m", "property": "dilute substitutional solute", "of": {"solute": "O", "on_the_site_of": "N"}, "method": {"name": "r²SCAN supercell, relaxed in a fixed cell and corrected for its strain", "program": "dft", "known_error": "In pure non-magnetic metals, plain r²SCAN missed 22 measured heats of solution by 0.13 eV on average and up to 0.5, 32 changes of volume by 0.6 Å³ and up to 3.8, with transition metals' the worst, and 18 bindings with a vacancy by 0.07 eV and up to 0.2, and all three heats at saturation were 0.3 to 0.7 eV too high; no compound was checked; no magnet was checked in this functional."}, "notes": ["One atom of O took the place of one of N in an antiferromagnetic supercell of 60 atoms that repeats every 10.0 Å, and the atoms were relaxed in the fixed cell.", "The values leave out spin–orbit coupling.", "The remaining notes are on the crystal's structure and ground state.", "A non-collinear magnetic order, of which none was calculated, may be lower.", "r²SCAN can give a metal moments that are too large, or that the real one lacks, and can choose the wrong order.", "r²SCAN's large moments on Mn made several metals' volumes over 5% too large in our tests."], "caution": "The crystal's structure or ground state is in some doubt; see the notes after the results.", "values": {"replaces": "N", "heat_of_solution_from_its_element_eV": -2.68, "chemical_potential_of_the_replaced_atom_for_that_heat_from_its_element_eV": -1.43, "heat_of_solution_at_saturation_eV": 1.08, "change_of_volume_Å3_per_solute_atom": 8.5}, "structure": {"cell": {"a": 4.087}, "sites": [["Mn", "3c", 0, 0.5, 0.5], ["Sn", "1a", 0, 0, 0], ["N", "1b", 0.5, 0.5, 0.5]], "relaxed_in": "r²SCAN", "starting_structure": "a measured one from the Crystallography Open Database"}, "ground_state": {"method": "r²SCAN", "program": "dft", "energy_above_hull_meV_per_atom": 0, "magnetic_order": "antiferromagnetic", "kind_of_order_is_decided_in_this_method": false}, "notes_on_the_results": {"notes": ["Its heat of solution on N is −2.68 eV, counted from O₂ molecules, so dissolving it gives off heat. That is for the growth of the host that favours the solute most, with a chemical potential, counted from the element at 0 K, of −1.43 eV for N, in equilibrium with solid Mn₃Sn (structure by analogy). At saturation the heat on N is 1.08 eV, with chemical potentials, counted from the elements at 0 K, of −3.76 eV for O and −1.43 eV for N, in equilibrium with solid Mn₃Sn₂ from the Materials Project, solid MnO from the Materials Project and solid Mn₃Sn (structure by analogy). That heat depends on how stable solid Mn₃Sn really is, for which only a predicted structure was used. The higher the heat at saturation, the less dissolves there. The other elements' sites weren't calculated, and may be cheaper.", "Relaxing moves the nearest atoms: 6 Mn by 0.06 Å outwards. The O stays on the site, and as nearest neighbours has 6 Mn at 2.10 Å. By the cell's stress and the host's bulk modulus, each atom of O would swell the crystal by 8.5 Å³, or 63% of a mean atom's volume. For the fixed cell's strain, 0.02 eV has been taken off its energy there. For a large misfit, larger cells changed the heats by up to 0.2 eV in our three tests, and may change them by more. The O has next to no moment.", "No site between the atoms was calculated. The cell was relaxed again after the O had been pushed 0.3 Å off its place, so that no symmetry could hold it. That gained no more than 0.02 eV. A lower form may still have been missed. Zero-point motion and the entropy of vibrations are left out.", "The remaining notes are on the crystal's structure and ground state.", "The magnetic order is undecided, since the lowest states are too close to rank with confidence.", "In its magnetic order, a distortion strains the crystal by up to 2.7%, which is averaged out in the structure that is given."]}, "run_times": {"this_property": ["Choice of a supercell: 2 s on 16 vCPUs (AMD EPYC).", "r²SCAN single point, 4 runs (spin-polarised): from 84 s (10 atoms, 1,260 k-points) to 9.8 min (60 atoms, 210 k-points) on 16 vCPUs (AMD EPYC), summing to 14 min.", "r²SCAN relaxation in a fixed cell, 3 runs (60 atoms, 3×3×3 k-mesh, spin-polarised): from 2.5 min (4 steps) to 2.8 min (6 steps) on 16 vCPUs (AMD EPYC), summing to 8.0 min.", "Together these used 5.9 vCPU-hours.", "Its runs, timed or not, include those on the perfect crystal, but not any shared ones behind its elements' energies and its competing phases."]}}